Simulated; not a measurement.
{"formula": "Y6RuSe5", "space_group": "C2/m", "property": "Bader charges", "method": {"name": "r²SCAN, with Bader's analysis of the density", "program": "our DFT code", "known_error": "In our tests on over 100 crystals, our DFT code's and VASP's mean charges of an element differed by 0.01 e in the median, and by about 0.3 e at most, in perchlorates, where our DFT code's match a calculation with all the electrons."}, "notes": ["A Bader charge is not an oxidation state: in a salt it's usually smaller, and in an alloy it also counts how the atoms share the space.", "Our own script averages the atoms' charges, and gives any maximum of the density on a bond between two like atoms of a non-metal or metalloid to those atoms.", "Electrons between the atoms, as in an electride, count as an atom's unless the density has a maximum there."], "caution": "The crystal's structure or ground state is in some doubt; see the notes after the results.", "structure": {"cell": {"a": 7.153, "b": 12.382, "c": 7.125, "beta": 109.56}, "sites": [["Y", "4i", 0.2281, 0, 0.766], ["Y", "8j", 0.2303, 0.1543, 0.2316], ["Ru", "2a", 0, 0, 0], ["Se", "2d", 0, 0.5, 0.5], ["Se", "4g", 0, 0.3348, 0], ["Se", "4h", 0, 0.1754, 0.5]], "relaxed_in": "r²SCAN", "starting_structure": "a calculated one from the Alexandria database"}, "values": {"mean_charges_e": {"Y": 1.71, "Ru": -2.75, "Se": -1.5}, "mean_basin_volumes_Å3": {"Y": 16.2, "Ru": 35.3, "Se": 32.9}}, "ground_state": {"method": "r²SCAN", "program": "our DFT code", "energy_above_hull_meV_per_atom": 0, "magnetic_order": "antiferromagnetic", "kind_of_order_is_decided_in_this_method": false}, "notes_on_the_results": {"notes": ["The remaining notes are on the crystal's structure and ground state.", "The magnetic order is undecided, since the lowest states are too close to rank with confidence. DFT often gives a metal weak moments that the real one lacks, so this one's may not be real.", "In its magnetic order, a distortion strains the crystal by up to 0.2%, which is averaged out in the structure that is given."]}, "run_times": {"this_property": ["Our DFT code, r²SCAN single point with Bader charges (24 atoms, 144 k-points, spin-polarised): 2.9 min on 16 vCPUs (AMD EPYC)."]}}